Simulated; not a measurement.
{"formula": "Cs2NpBr4Cl2", "space_group": "C2/m", "property": "electric field gradients and quadrupole couplings", "method": {"name": "r²SCAN+U (U = 1 eV on Np)", "program": "dft", "known_error": "In our tests on 74 crystals, none a known magnet or with a U, 83 quadrupole couplings lay typically 10% from the measured ones, but small ones can be far off, and in four salts with nearly degenerate d orbitals Fe's Mössbauer splittings were mostly 1.6 to 3 times too large."}, "notes": ["The gradients are for atoms at rest. Vzz is the tensor's principal value of largest size. A coupling is the size of eQVzz/h, for the isotope's tabulated quadrupole moment Q (Stone, IAEA, INDC(NDS)-0833, 2021).", "Spin–orbit coupling is left out, which can move the gradients at and beside Np. In our tests it moved some heavy elements' by next to nothing, and Bi's in Bi₂Se₃ by over half.", "The gradients are those of the magnetic state, whose order, uneven filling of the orbitals or slight distortion can give a site a gradient or an asymmetry that the structure's symmetry forbids. Where it makes a site's atoms differ, the largest is given. An NQR line leaves out the hyperfine field of that order, which would split it.", "The remaining notes are on the crystal's structure and ground state.", "The ground state's moments on neptunium are the spins alone, without the orbital moments that spin–orbit coupling brings. The real moments on neptunium, and their order, may be quite different, or they may vanish.", "With spin–orbit coupling a gap in r²SCAN+U is usually too narrow, so it needn't be nearer the real one than the gap without.", "r²SCAN+U can choose the wrong magnetic order, or give one to a crystal that really has none."], "caution": "The crystal's structure or ground state is in some doubt; see the notes after the results.", "values": {"sites": {"Cs": {"Vzz_1e21_V_per_m2": -0.84, "asymmetry": 0.22, "isotope": "133Cs", "quadrupole_coupling_size_MHz": 0.07, "highest_NQR_line_MHz": 0.015}, "Np": {"Vzz_1e21_V_per_m2": null}, "Br": {"Vzz_1e21_V_per_m2": 11.1, "asymmetry": 0.31, "isotope": "79Br", "quadrupole_coupling_size_MHz": 83.0, "highest_NQR_line_MHz": 42.1}, "Cl": {"Vzz_1e21_V_per_m2": 4.67, "asymmetry": 0.32, "Vzz_axis": "towards a neighbouring Np", "isotope": "35Cl", "quadrupole_coupling_size_MHz": 9.22, "highest_NQR_line_MHz": 4.69}}}, "structure": {"cell": {"a": 13.296, "b": 7.859, "c": 6.348, "beta": 91.99}, "sites": [["Cs", "4i", 0.3318, 0, 0.7357], ["Np", "2a", 0, 0, 0], ["Br", "8j", 0.0879, 0.2536, 0.7636], ["Cl", "4i", 0.1615, 0, 0.243]], "relaxed_in": "r²SCAN+U (U = 1 eV on Np)", "starting_structure": "a calculated one from the Alexandria database"}, "ground_state": {"method": "r²SCAN+U", "program": "dft", "energy_above_hull_meV_per_atom": 7, "magnetic_order": "antiferromagnetic", "kind_of_order_is_decided_in_this_method": false}, "notes_on_the_results": {"notes": ["In 10²¹ V/m², Vzz comes out as −15.2 (asymmetry 0.29) at Np. That isn't given as a value, since the f shell may be partly filled, and this calculation can't be relied on for which of its orbitals are filled.", "By Löwdin's projections, Cl's p orbital along the axis of Vzz holds 1.71 electrons, and the two across it 1.83 each on average. These counts move charge from anions to cations, so they compare only between sites with like neighbours, and to about 0.03 electron. In our tests an imbalance of under 0.2 electron followed the gradient poorly.", "The remaining notes are on the crystal's structure and ground state.", "The magnetic order is undecided, since the lowest states are too close to rank with confidence.", "The gap depends on the order: in r²SCAN+U and on the same k-points, another state, with a net moment of 3.0 μB per formula unit, has a gap that is 0.20 eV narrower.", "The electrons with a U may settle in several states, and this is the lowest that a search found in this cell."]}, "run_times": {"this_property": ["r²SCAN+U single point with electric field gradients (18 atoms, 64 k-points, spin-polarised): 90 s on 16 vCPUs (Intel Xeon).", "r²SCAN+U single point (18 atoms, 64 k-points, spin-polarised): 1.8 min on 16 vCPUs (Intel Xeon).", "Together these used 53 vCPU-minutes."]}}